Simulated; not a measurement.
{"formula": "Er2Mn2O7", "space_group": "Fd-3m", "property": "surface energy and band edges", "of": {"face": "(3 3 1)", "terminations": ["O, with O at 0.10 Å and Er3MnO4 at 0.38 Å beneath it as cut", "2 O, with O at 0.41 Å beneath it as cut"]}, "method": {"name": "r²SCAN+U (U = 1.7 eV on Mn) on a slab", "program": "our DFT code"}, "notes": ["The cut parts a slightly buckled plane of atoms, and a face that ends in the whole plane can have very different values.", "The cut breaks 11.4 Er–O (2.13 to 2.42 Å) and 8.5 Mn–O (1.91 Å) bonds per nm², for the two new faces together.", "The slab's two sides differ, so its energy and stress are their means, and any pair of numbers is in the order of the terminations.", "With a U, the d or f electrons at a face may have several states, and no other was sought.", "The slab is bare and stoichiometric. A learned potential (PET-OMat) chose its cut and starting positions, from which r²SCAN+U relaxed it, with its middle held.", "The remaining notes are on the crystal's structure and ground state.", "Er is calculated as trivalent, with its 4f electrons held in the core, so their moment and levels are left out. Its PAW file is pslibrary's, regenerated with an added f projector that was set by agreement with VASP.", "In our tests on oxides, the gap in r²SCAN with a U missed measured ones by 0.5 eV on average, and was about as often too wide as too narrow.", "r²SCAN+U can choose the wrong magnetic order, or give one to a crystal that really has none."], "caution": "Some of these results are doubtful; see the notes after them.", "values": {"mean_surface_energy_J_per_m2": null, "ionisation_energy_eV": null, "electron_affinity_eV": null}, "structure": {"origin_choice": 2, "cell": {"a": 9.847}, "sites": [["Er", "16c", 0, 0, 0], ["Mn", "16d", 0.5, 0.5, 0.5], ["O", "8a", 0.125, 0.125, 0.125], ["O", "48f", 0.4202, 0.125, 0.125]], "relaxed_in": "r²SCAN+U (U = 1.7 eV on Mn)", "starting_structure": "a measured one from the Crystallography Open Database", "slab": {"atoms": 176, "thickness_A": 18.1, "surface_cell": {"a": 6.96, "b": 15.57, "gamma": 77.1}}}, "ground_state": {"method": "r²SCAN+U", "program": "our DFT code", "energy_above_hull_meV_per_atom": 0, "magnetic_order_without_4f_moments": "ferromagnetic"}, "notes_on_the_results": {"notes": ["The slab, or the cell that it's set against, may not have kept the crystal's state of spins and orbitals, since the slab has under a quarter of that cell's gap. So its figures are unreliable, and none is given as a value."], "on_the_method": {"known_error": "None applies, since it gives no value."}}, "run_times": {"this_property": ["The learned potential PET-OMat, first guess at the structure, which DFT may not use (22 atoms): 9 s on 4 vCPUs (AMD EPYC).", "The learned potential PET-OMat, screening and relaxations of candidate slabs, 8 runs: from 7 s (at most 96 atoms) to 5.9 min (at most 200 atoms, 4 faces) on 16 vCPUs, summing to 15 min.", "Our DFT code, r²SCAN+U single point, 23 runs (spin-polarised): from 42 s (22 atoms, 170 k-points) to 16 min (198 atoms, 10 k-points, cell with vacuum) on 16 vCPUs, summing to 2.5 h.", "Our DFT code, r²SCAN+U single point, 4 runs (22 atoms, spin-polarised): from 29 s (45 k-points) to 80 s (72 k-points) on 4 vCPUs (Intel Xeon), summing to 3.6 min.", "Our DFT code, r²SCAN+U single point, 7 runs (spin-polarised, cell with vacuum): from 18 min (132 atoms, 40 k-points) to 65 min (198 atoms, 32 k-points) on 32 vCPUs (Intel Xeon), summing to 3.5 h.", "Our DFT code, r²SCAN+U relaxation in a fixed cell, 6 runs (spin-polarised, cell with vacuum): from 3.2 min (88 atoms, 6 k-points, 7 steps) to 16 min (88 atoms, 18 k-points, 5 steps) on 16 vCPUs, summing to 53 min.", "Our DFT code, r²SCAN+U relaxation in a fixed cell, 2 runs (spin-polarised, cell with vacuum): 13 min (198 atoms, 8 k-points, 8 steps) and 21 min (176 atoms, 18 k-points, 7 steps) on 32 vCPUs (Intel Xeon).", "Our DFT code, r²SCAN+U single point with band energies (176 atoms, 32 k-points, bands at 15 k-points, spin-polarised, cell with vacuum): 37 min on 32 vCPUs (Intel Xeon).", "Our DFT code, r²SCAN+U single point with band energies (22 atoms, 3×3×3 k-mesh, bands at 1 k-point, spin-polarised): 12 s on 4 vCPUs (Intel Xeon).", "Our DFT code, r²SCAN+U single point with band energies (198 atoms, 10 k-points, bands at 14 k-points, spin-polarised, cell with vacuum): 23 min on 16 vCPUs (Intel Xeon).", "Our DFT code, HSE06 single point with band energies (22 atoms, 3×3×3 k-mesh, bands at 1 k-point, spin-polarised): 1.8 min on 16 vCPUs (Intel Xeon).", "Our DFT code, HSE06 single point, out of memory (110 atoms, 9 k-points, spin-polarised, cell with vacuum): 2.4 min on 16 vCPUs (Intel Xeon).", "Our DFT code, HSE06 single point, unfinished (88 atoms, 6 k-points, spin-polarised, cell with vacuum): 5.0 h on 32 vCPUs (Intel Xeon).", "Our DFT code, HSE06 single point (132 atoms, 3 k-points, spin-polarised, cell with vacuum): 2.8 h on 32 vCPUs (Intel Xeon).", "Together these used 464 vCPU-hours.", "These runs were for 8 cuts of its faces together."]}}